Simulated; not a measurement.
{"formula": "Ti4Cu2O", "space_group": "Fd-3m", "property": "barrier to an atom's migration", "of": {"atom": "Cu", "mechanism": "interstitial", "path": "the easiest"}, "method": {"name": "r²SCAN in a supercell, on paths from nudged elastic bands in the learned potential PET-OMat", "program": "The DFT code, with UPET 0.3.1 and ASE 3.30 for the paths", "known_error": ""}, "notes": ["The barrier is the least energy, above the lowest form of one isolated interstitial, at which the hops that were found join into an endless path. The energy to make the interstitial, its binding to other defects, and zero-point motion are left out.", "The supercell has 112 atoms and repeats every 11.4 Å, with the crystal's lattice held. The interstitial is neutral, since the crystal is a metal.", "The potential's own figures and the hops' lengths come from structures that the learned potential PET-OMat relaxed and DFT didn't. The potential was trained on PBE.", "PET-OMat takes no spins as input, and learned mostly from parallel ones.", "The search follows a limited number of forms and hops, and can miss a lower path.", "Fixed settings of the search for hops, unless a run says otherwise: BFGS relaxes the defect's forms to 0.015 eV/Å or for 150 steps, whichever comes first. Each hop is first relaxed halfway along, in up to 5 of the roomiest ways past the atoms in between. Only hops that may bear on a barrier, and a few more, get a band, by one of those ways. Another way gets one only if its middle lies below that band's top, so a lower way can be missed. A band starts with 5 to 9 images between its ends, and has springs of 1 eV/Å² and the improved tangent. FIRE moves it to 0.3 eV/Å or for 25 steps, and then, with its top image climbing and looser limits for the others, to 0.04 eV/Å or for 80 steps. A band that passes a resting place is split there. A top image that hasn't settled is then moved on its own, by BFGS. A hop is given up if its ends relax to other places, if over 0.12 eV/Å is left on its top image, or if an atom jumps over 2.2 Å between images. In a larger cell BFGS relaxes each form and saddle to 0.01 eV/Å or for 110 steps, with a saddle kept from moving along its unstable mode, or along its band if none is found. It counts as lost there if its fastest atom's distance to one of its 4 nearest neighbours changes by over 0.3 Å. Any band still running 120 minutes into the search is stopped, and so is any relaxation at 180 minutes.", "Fixed settings of the denser bands in PET-OMat: up to 12 hops that still have no saddle, and may decide the easiest path or the barrier that was asked for, get such bands from two starts, and keep the lower. Those have 7 to 35 images between their ends, whatever number the run has set, and springs of 5 eV/Å². FIRE moves them whole for up to 250 steps, and only then do their top images climb, by BFGS. They are given up 220 minutes into the search, and in this potential the search's other two limits on time are 180 minutes longer than usual.", "Fixed settings of DFT's correction of a hop: it takes up to 10 quasi-Newton steps, which start from the potential's force constants and move no atom over 0.2 Å. They end once the next is predicted to change the energy by under 0.02 eV, or 0.06 after the last that is allowed, and that change is added. A saddle whose first forces reach 0.15 eV/Å (rms) is also tested by a step off it, if any step is left.", "The remaining notes are on the crystal's structure and ground state.", "r²SCAN can give a metal moments that are too large, or that the real one lacks, and can choose the wrong order."], "caution": "Some of these results are doubtful; see the notes after them.", "structure": {"origin_choice": 2, "cell": {"a": 11.39}, "sites": [["Ti", "16c", 0, 0, 0], ["Ti", "48f", 0.4417, 0.125, 0.125], ["Cu", "32e", 0.2089, 0.2089, 0.2089], ["O", "16d", 0.5, 0.5, 0.5]], "relaxed_in": "r²SCAN", "starting_structure": "a measured one from the Crystallography Open Database"}, "values": {"barrier_eV": 0.51, "path_crosses_the_crystal": "in all three directions", "hops_calculated_in_DFT": [{"between": "form A and form A", "length_Å": 2.94, "saddle_above_the_lowest_form_eV": 0.51}], "energy_above_the_lowest_form_eV": {"form A": 0.0, "form B": 0.46}, "neighbours_of_the_moving_atom": {"at_the_limiting_saddle": "3 Ti at 2.17 to 2.26 Å and 1 O at 2.76 Å", "nearest_other_atom_there": "Cu at 2.24 Å", "nearest_Ti_there_had_they_not_moved": "1.39 to 1.91 Å"}, "by_the_learned_potential_alone": {"barrier_without_size_correction_eV": 0.82, "energies_along_the_limiting_hop_without_size_correction_eV": [0.0, 0.14, 0.57, 0.82, 0.66, 0.2, 0.01], "limiting_hop_bows_by_Å": 0.2}}, "ground_state": {"method": "r²SCAN", "program": "dft", "energy_above_hull_meV_per_atom": 0, "magnetic_order": "ferromagnetic", "kind_of_order_is_decided_in_this_method": false}, "notes_on_the_results": {"notes": ["As the potential relaxes it in this supercell, without DFT, the interstitial can rest in several forms. Form A is at (0.08, 0.38, 0.37), with 3 Ti at 2.14 to 2.38 Å, 4 more Ti at 2.92 Å, 2 O at 2.97 Å, 2 Cu at 2.25 Å and 2 more Cu at 2.94 Å. Form B, which is 0.30 eV higher, is at (0.12, 0.12, 0.12), with 4 Cu at 2.18 Å and 4 Ti at 2.43 Å.", "The barrier isn't corrected for the strain between the defect and its periodic copies, which is often worth 0.1 eV. The potential's correction, from a cell of 224 atoms (16.1 Å), wasn't applied, since the potential misses r²SCAN's energy for a form or saddle here by over 0.2 eV. With the larger cell's energies, the potential's own barrier would go from 0.82 to 0.88 eV. No elastic band was run there, and its forms and saddles were only relaxed again, so one of them may have turned into another.", "The supercell's net moment is 29.2 μB with the interstitial at rest, and 29.7 at the saddle. Each was started from one pattern of spins, and other states of the spins or orbitals, which weren't searched, could shift the barrier.", "On the potential's interstitial and saddle, r²SCAN found forces of 0.12 eV/Å (rms). Relaxing them in r²SCAN moved atoms by up to 0.11 Å. That took 1 step for the interstitial and 1 step for the saddle.", "Of 6 candidate hops, the potential has a finished band for 3. The search dropped 2 of the 6 beforehand, for lying over about 5 eV halfway or for sliding to another resting place. With no correction for the cell's size, it has the limiting hop's top at 0.82 eV. The lowest hop that this calculation left to the potential is one from form A to form A, in which 2 atoms move together, by 1.90 and 1.90 Å, with its top at 0.86 eV. Those with no finished band include one from form A to form B, in which 2 atoms move, by 1.91 and 1.65 Å, whose roughly relaxed middle lies at 1.47 eV.", "In the supercell the potential has 0.82 eV for the saddle that limits its own easiest path, and on the same structures, with no atom moved, a second potential, MACE-MPA-0, has 0.60 eV.", "The remaining notes are on the crystal's structure and ground state.", "The magnetic order is undecided, since the lowest states are too close to rank with confidence."]}, "run_times": {"this_property": ["The learned potential PET-OMat, relaxations and nudged elastic bands for an interstitial's hops, then single points of the smaller cell in MACE-MPA-0 (113 atoms, at least 3 paths, minima and saddles relaxed again with 225 atoms): 10 min on 16 vCPUs (AMD EPYC).", "The learned potential PET-OMat, finite-difference Hessian to precondition DFT's steps, 3 runs (113 atoms): 94 s to 1.8 min each on 4 vCPUs (AMD EPYC), summing to 4.9 min.", "r²SCAN single point, 6 runs (113 atoms, 54 k-points, spin-polarised): 2.0 to 19 min each on 16 vCPUs, summing to 48 min.", "Together these used 16 vCPU-hours."]}}